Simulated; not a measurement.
{"fragment": "CH3", "formula": "CH3", "covered_by": "I*, 6 in the cell, or 5.2 a nm²", "face": "Al₃Sc(111)", "about": "Part of a network of reactions for the thermal atomic layer deposition of Al3Sc on itself. The slab was cut from the crystal at rev-vdW-DF2's lattice (a = 4.094 Å), and is 7.3 Å thick, with its lowest 50% of atoms held and Al and Sc outermost. In rev-vdW-DF2 it had the lowest surface energy of 9 endings of 5 low-index faces that aren't polar, each in its smallest cell, at chemical potentials midway between those of the film's equilibria with its two neighbouring solids. In rev-vdW-DF2's tests of this slab with Cl, CO and an adatom, a finer k-mesh than the energies' moved an energy of adsorption by up to 0.03 eV (2.3%), a wider cell (where the site was the same) by 0.04 eV (2.8%), and more held layers by 0.11 eV (7.6%), where the percentages are of those energies' mean size.", "method": "Plane-wave PAW DFT in our DFT code. rev-vdW-DF2 made the structures and vibrations, from starts that learned potentials proposed, and r²SCAN+rVV10, optB88-vdW and RPBE are single points on those structures. optB88-vdW is close kin to rev-vdW-DF2, so their agreement shows little. RPBE has no dispersion, so it binds large fragments too weakly, to the slab and to each other. A star marks what is adsorbed. Energies are electronic, with no zero-point energy unless they say so. PET-MAD ran with D3 dispersion. The slab is Al48Sc16, with its lowest 32 atoms held, in a cell of 1.16 nm² by 22.5 Å, with a dipole correction. Its k-mesh is 2×2 shifted for structures and 3×3 shifted for energies, which are extrapolated from a Gaussian smearing of 0.2 eV. Each energy had a search for lower electronic states. rev-vdW-DF2's also tested for a magnet, and the other methods have spin only where it found one. In a bond or a structure the slab's atoms are marked (s) and the layer's (l), and z is from the slab's highest atom under the layer alone. Atoms count as bonded within 1.22 times the sum of their covalent radii plus 0.1 Å, and hollows of different stacking aren't told apart. Wavenumbers are with the slab held still, so by the reduced mass the stretch of a bond to one of its atoms is too low, by up to about half where that atom is much the lighter. The layer is held still too, so the stretch of a heavy atom's bond to one of its light atoms can be several times too low. The layer's copies are spectators, and whatever the equation names is added to them. Every structure has that same count, which stay whole on the slab but are arranged anew, and its energy is taken against the layer alone, as its own search arranged it, which needn't be the lowest way. What is added can squeeze the spectators into the rest of a small cell, which can cost more than on a wide face at this coverage. Only a metal atom that is added, bare or in a complex, may bond to spectators, and not if one of its ligands is their like. Any other bond to one counts as another species, and so as another step. Whether such a layer would form, or last at a process's temperature, isn't tested here.", "the_layer_alone_in_rev-vdW-DF2": {"copies_by_their_bonds": {"I to 2 Al and 1 Sc": 4, "I to 1 Al and 1 Sc": 2}}, "known_errors": ["Against 9 binding energies of H, O and small molecules on Ru, Rh and Ir, derived from measurements, the mean absolute error was 0.33 eV (29% of the mean size) in rev-vdW-DF2, 0.49 (43%) in r²SCAN+rVV10, 0.33 (29%) in optB88-vdW and 0.29 (25%) in RPBE. In rev-vdW-DF2, all of them were too strong. RPBE's error is mostly that of NH₃ and two alkanes, which it binds too weakly or not at all. In rev-vdW-DF2, 7 differences between them of over 0.2 eV (0.61 on average) were 25% off, and 100% had the right sign. So rev-vdW-DF2 missed our pass mark (0.2 eV and 25%, with differences under 50% off and 85% right in sign). Trends between faces are barely tested. No measured case had a halogen, a precursor or a large ligand, or was on Mo or a compound.", "That check is of clean faces. Among spectators only two values were checked, water's binding among O on Ru and CO's barrier to burning among O on Rh (with 0.44 of a layer, against the measured 0.5), and the mean absolute error was 0.18 eV (20% of the mean size) in rev-vdW-DF2, 0.33 (37%) in r²SCAN+rVV10, 0.18 (21%) in optB88-vdW and 0.27 (30%) in RPBE. These are too few for a pass.", "A lower arrangement may exist. A fragment that is no step's reactant has seldom had such a start.", "Of 161 random states and tops on covered faces, a search twice as long from another seed found one lower by over 0.1 eV for 29 (18%), by 1.12 eV at most, and only a higher one for 25. It found one for 1 of the 2 that had none.", "In 14 random cases with no spin in the narrower cells, VASP's r²SCAN+rVV10 gave the saddles' heights over their two ends within 0.008 eV of this program's on average (1.0% of their mean size), and 0.04 eV at worst."], "search": "The learned potential PET-MAD relaxed 64 starts, and then 32 changes to the lowest. Some were set aside, as it bonded to a spectator (12 starts). Another learned potential relaxed the lowest again. DFT relaxed 5 of the proposed structures.", "reaction": "CH3(g) → CH3*", "its_energy_eV": {"covered": {"rev-vdW-DF2": -1.88, "r²SCAN+rVV10": -1.77, "optB88-vdW": -1.88, "RPBE": -1.24, "range": "0.64 eV, 38% of their mean size (0.11 eV without RPBE)", "signs": "agree"}, "clean": {"rev-vdW-DF2": -2.17, "r²SCAN+rVV10": -2.07, "optB88-vdW": -2.15, "RPBE": -1.66}}, "rise_from_the_clean_face_eV": {"rev-vdW-DF2": 0.29, "r²SCAN+rVV10": 0.3, "optB88-vdW": 0.27, "RPBE": 0.42, "range": "0.15 eV, 47% of their mean size (0.03 eV without RPBE)", "signs": "agree"}, "in_rev-vdW-DF2": {"bonded": "C to 1 Al and 1 Sc; H to 1 Sc", "bonded_on_the_clean_face": "C to 1 Al and 1 Sc; H to 1 Sc", "bonds_to_the_slab_Å": {"C1–Al(s)": [2.08], "C1–Sc(s)": [2.6], "H2–Sc(s)": [2.29]}, "own_bonds_Å": {"C1–H2": 1.11, "C1–H3": 1.1, "C1–H4": 1.1}, "bader_charge_e": -0.75, "bader_charges_e": {"C1": -0.77, "H2": -0.04, "H3": 0.03, "H4": 0.04}, "work_function_eV": {"the_layer_alone": 4.58, "with_it": 4.67}, "wavenumbers_cm-1": "125 217 278 405 601 630 1204 1334 1398 2827 2939 3007", "to_the_nearest_spectators_Å": ["H3–I(l) 2.87", "H2–I(l) 3.00", "H4–I(l) 3.22"], "structure_Å": "C1 0.00 0.00 1.84; H2 -0.92 -0.61 1.97; H3 0.79 -0.46 2.45; H4 -0.27 0.96 2.31; Sc(s) -0.68 -1.66 -0.05; Al(s) 0.72 0.81 0.06; I(l) 3.65 -0.48 2.33; I(l) -0.73 -3.59 2.26; I(l) 1.79 3.41 2.60"}, "run_times": ["a search for a fragment's layers with the learned potential PET-MAD (76 atoms): 1,589 s on 16 vCPUs (AMD EPYC).", "anneals by molecular dynamics, and relaxations with a learned potential, and not DFT (70 atoms): 92 s on one shared H100.", "relaxations with a learned potential, and not DFT, 2 runs (70 to 74 atoms): 1 s each on one shared H100.", "rev-vdW-DF2 relaxation of a slab in our DFT code, 10 runs (70 to 74 atoms): 42 to 129 s each on 16 vCPUs (AMD EPYC, Intel Xeon).", "rev-vdW-DF2 single point on a slab in our DFT code, with a search for lower electronic states, 3 runs (70 to 74 atoms): 36 to 194 s each on 16 vCPUs (AMD EPYC, Intel Xeon).", "a search for a fragment's poses with the learned potential PET-MAD (68 atoms): 112 s on 16 vCPUs (AMD EPYC).", "a search for a fragment's poses among spectators with the learned potential PET-MAD (74 atoms): 258 s on 16 vCPUs (Intel Xeon).", "r²SCAN+rVV10 single point on a slab in our DFT code, with a search for lower electronic states, 2 runs (70 to 74 atoms): 84 to 116 s each on 16 vCPUs (AMD EPYC).", "optB88-vdW single point on a slab in our DFT code, with a search for lower electronic states, 2 runs (70 to 74 atoms): 33 to 86 s each on 16 vCPUs (AMD EPYC, Intel Xeon).", "RPBE single point on a slab in our DFT code, with a search for lower electronic states, 2 runs (70 to 74 atoms): 23 to 59 s each on 16 vCPUs (AMD EPYC, Intel Xeon).", "rev-vdW-DF2 force constants of an adsorbate by finite differences in our DFT code (74 atoms): 436 s on 16 vCPUs (Intel Xeon)."]}